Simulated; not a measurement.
{"formula": "SmBO3", "space_group": "P-1", "property": "dielectric response", "method": {"name": "r²SCAN perturbation theory, at 0 K", "program": "our DFT code", "known_error": "In our tests against measurements, in r²SCAN, electronic permittivities of main-group and closed-shell compounds were typically 4% too high (65 crystals), and static ones under 20 were 4% off (85, mostly measured at room temperature); in oxides with 4f in the core, three electronic ones were within 7% and four static ones under 30 were 1 to 22% off."}, "notes": ["The indices and the reflectance, at normal incidence, hold well below the gap and above the vibrations, and the polarisability is by Clausius and Mossotti's relation. A single permittivity is a mean over directions, and the single index and the reflectance follow from the mean electronic permittivity. The principal indices are listed lowest first, and the birefringence is their spread.", "Tensors have x along a and y in the plane of a and b, and a Born tensor is that of the atom at its site's listed position, with a row for each direction of the field. An element's sites are numbered in the structure's order.", "The listed frequencies are harmonic, at Γ and transverse, with each degenerate set given once. Stability away from Γ wasn't calculated.", "The remaining notes are on the crystal's structure and ground state.", "A measured crystal that otherwise matches it is reported with a distortion to a lower symmetry, which the calculated one lacks.", "A real form can lie above another if it is made at high pressure or temperature. DFT can also misrank two forms, as r²SCAN puts rutile above anatase, and hcp Co above bcc.", "Sm is calculated as trivalent, with its 4f electrons held in the core, so their moment and levels are left out. Its PAW file is pslibrary's, regenerated with an added f projector that was set by agreement with VASP.", "Sm's empty 4f level may really lie below the conduction band, and narrow the gap.", "The gap in r²SCAN is usually too narrow, unless a real 4f level lies inside it."], "caution": "The crystal's structure or ground state is in some doubt; see the notes after the results.", "values": {"static_permittivity": 11.7, "electronic_permittivity": 3.44, "ionic_permittivity": 8.21, "refractive_index": 1.85, "principal_refractive_indices": [1.779, 1.874, 1.906], "birefringence": 0.127, "reflectance_below_the_gap": 0.09, "electronic_polarisability_Å3_per_formula_unit": 6.29, "static_permittivity_tensor": [[12.1, 0.6, 2.2], [0.6, 10.9, -0.1], [2.2, -0.1, 12.0]], "electronic_permittivity_tensor": [[3.53, -0.1, -0.16], [-0.1, 3.41, -0.12], [-0.16, -0.12, 3.37]], "born_charges_e": [{"site": "Sm1", "mean": 3.94, "tensor": [[3.96, -0.11, -0.14], [-0.17, 4.1, -0.07], [-0.07, -0.04, 3.75]]}, {"site": "Sm2", "mean": 3.95, "tensor": [[4.04, 0.12, -0.12], [0.19, 3.83, -0.2], [-0.17, -0.26, 3.99]]}, {"site": "B1", "mean": 2.24, "tensor": [[2.49, -0.59, -0.88], [-0.54, 2.71, -0.41], [-0.92, -0.44, 1.53]]}, {"site": "B2", "mean": 2.2, "tensor": [[2.45, -0.78, -0.69], [-0.83, 1.53, -0.49], [-0.73, -0.51, 2.62]]}, {"site": "O1", "mean": -2.05, "tensor": [[-1.95, 0.39, -0.02], [0.38, -3.14, -0.08], [-0.02, -0.06, -1.06]]}, {"site": "O2", "mean": -2.07, "tensor": [[-1.98, 0.15, 0.42], [0.11, -2.16, 0.52], [0.47, 0.53, -2.07]]}, {"site": "O3", "mean": -2.08, "tensor": [[-2.67, 0.16, 0.44], [0.15, -1.61, 0.12], [0.35, 0.06, -1.95]]}, {"site": "O4", "mean": -2.06, "tensor": [[-2.09, 0.29, 0.21], [0.26, -1.99, 0.27], [0.2, 0.31, -2.11]]}, {"site": "O5", "mean": -2.04, "tensor": [[-2.41, 0.47, 0.2], [0.51, -2.04, -0.03], [0.29, -0.08, -1.69]]}, {"site": "O6", "mean": -2.02, "tensor": [[-1.84, -0.09, 0.58], [-0.06, -1.23, 0.38], [0.6, 0.48, -3.0]]}], "infrared_active_frequencies_cm-1": [95, 113, 123, 150, 167, 198, 209, 225, 275, 287, 293, 304, 326, 350, 367, 559, 578, 657, 671, 720, 740, 941, 949, 1176, 1179, 1328, 1338], "permittivity_that_each_adds": [1.26, 0.03, 0.61, 0.18, 0.19, 0.87, 0.92, 1.46, 0.38, 0.05, 0.51, 0.3, 0.62, 0.08, 0.03, 0.01, 0.0, 0.01, 0.02, 0.11, 0.03, 0.0, 0.0, 0.12, 0.16, 0.08, 0.17], "other_optical_frequencies_cm-1": [78, 86, 109, 121, 151, 154, 175, 207, 228, 236, 252, 276, 285, 301, 324, 340, 375, 400, 573, 584, 643, 667, 729, 734, 947, 954, 1194, 1194, 1333, 1347], "highest_polar_longitudinal_frequency_cm-1": 1463}, "measured": ["Measured on SmBO3 (phase not stated): static permittivity 9.3 (ceramic, microwave frequency)."], "structure": {"cell": {"a": 6.234, "b": 6.487, "c": 6.492, "alpha": 93.09, "beta": 107.9, "gamma": 107.44}, "sites": [["Sm", "2i", 0.0589, 0.3455, 0.271], ["Sm", "2i", 0.4377, 0.2178, 0.8133], ["B", "2i", 0.0228, 0.7861, 0.2405], ["B", "2i", 0.4906, 0.2712, 0.2763], ["O", "2i", 0.0305, 0.0262, 0.7706], ["O", "2i", 0.0892, 0.3636, 0.6464], ["O", "2i", 0.1499, 0.7169, 0.1281], ["O", "2i", 0.3752, 0.3845, 0.1279], ["O", "2i", 0.3781, 0.8343, 0.7971], ["O", "2i", 0.4541, 0.2662, 0.4708]], "relaxed_in": "r²SCAN", "starting_structure": "a calculated one from the Materials Project"}, "ground_state": {"method": "r²SCAN", "program": "our DFT code", "energy_above_hull_meV_per_atom": 10, "magnetic_order_without_4f_moments": "none"}, "notes_on_the_results": {"notes": ["Of the 8.21 that the ions add to the mean permittivity, 1.46 comes from the vibration at 225 cm⁻¹ (kinetic energy 74% O and 19% Sm), 1.26 from that at 95 cm⁻¹ (59% O and 34% Sm) and 0.92 from that at 209 cm⁻¹ (78% O and 16% Sm). The polar vibrations' mean frequency, weighted by what each adds and taken over inverse squares, is 168 cm⁻¹.", "The lowest optical vibration's kinetic energy is 79% Sm and 18% O, and the highest one's 74% B and 26% O.", "The structure's symmetry forbids piezoelectricity.", "The remaining notes are on the crystal's structure and ground state.", "The crystal lies 10 meV per atom above another structure of this formula, one built by analogy with a form of GdBO₃, in space group C2/c."]}, "run_times": {"this_property": ["Our DFT code, r²SCAN DFPT Γ-point phonons, permittivity and Born charges with their ground state (20 atoms, 48 k-points): 13 min on 16 vCPUs (Intel Xeon)."]}}